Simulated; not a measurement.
{"formula": "SiC", "space_group": "R3m", "property": "electronic permittivity and Born charges", "method": {"name": "HSE06 perturbation theory, with the ions held, on the structure from r²SCAN", "program": "our DFT code", "known_error": "In our tests of HSE06 on 19 crystals without moments, the electronic permittivity was typically 2% from the measured one, and at worst 35% too low."}, "notes": ["Those differ slightly, which adds to the error of any difference between the runs, and can by itself fail a check.", "The indices and the reflectance, at normal incidence, hold well below the gap and above the vibrations, and the polarisability is by Clausius and Mossotti's relation. A single permittivity is a mean over directions, and the single index and the reflectance follow from the mean electronic permittivity. The principal indices are listed lowest first, and the birefringence is their spread.", "Tensors have x along a and y in the plane of a and b, and a Born tensor is that of the atom at its site's listed position, with a row for each direction of the field. An element's sites are numbered in the structure's order.", "The structure's stability wasn't tested in HSE06.", "The remaining notes are on the crystal's structure and ground state.", "The gap in r²SCAN is typically 20 to 30% too narrow, by our tests."], "caution": "Some of these results are doubtful; see the notes after them.", "values": {"electronic_permittivity": 6.45, "refractive_index": 2.54, "principal_refractive_indices": [2.53, 2.53, 2.558], "birefringence": 0.028, "reflectance_below_the_gap": 0.189, "electronic_polarisability_Å3_per_formula_unit": 3.18, "electronic_permittivity_tensor": [[6.4, 0, 0], [0, 6.4, 0], [0, 0, 6.54]], "born_charges_e": [{"site": "Si1", "mean": 2.75, "tensor": [[2.73, 0, 0], [0, 2.73, 0], [0, 0, 2.78]]}, {"site": "Si2", "mean": 2.77, "tensor": [[2.71, 0, 0], [0, 2.71, 0], [0, 0, 2.88]]}, {"site": "Si3", "mean": 2.68, "tensor": [[2.7, 0, 0], [0, 2.7, 0], [0, 0, 2.62]]}, {"site": "Si4", "mean": 2.68, "tensor": [[2.7, 0, 0], [0, 2.7, 0], [0, 0, 2.62]]}, {"site": "Si5", "mean": 2.75, "tensor": [[2.73, 0, 0], [0, 2.73, 0], [0, 0, 2.79]]}, {"site": "Si6", "mean": 2.76, "tensor": [[2.71, 0, 0], [0, 2.71, 0], [0, 0, 2.88]]}, {"site": "Si7", "mean": 2.75, "tensor": [[2.73, 0, 0], [0, 2.73, 0], [0, 0, 2.78]]}, {"site": "C1", "mean": -2.74, "tensor": [[-2.7, 0, 0], [0, -2.7, 0], [0, 0, -2.81]]}, {"site": "C2", "mean": -2.73, "tensor": [[-2.71, 0, 0], [0, -2.71, 0], [0, 0, -2.76]]}, {"site": "C3", "mean": -2.72, "tensor": [[-2.73, 0, 0], [0, -2.73, 0], [0, 0, -2.72]]}, {"site": "C4", "mean": -2.72, "tensor": [[-2.73, 0, 0], [0, -2.73, 0], [0, 0, -2.72]]}, {"site": "C5", "mean": -2.74, "tensor": [[-2.7, 0, 0], [0, -2.7, 0], [0, 0, -2.81]]}, {"site": "C6", "mean": -2.73, "tensor": [[-2.71, 0, 0], [0, -2.71, 0], [0, 0, -2.76]]}, {"site": "C7", "mean": -2.74, "tensor": [[-2.72, 0, 0], [0, -2.72, 0], [0, 0, -2.79]]}]}, "measured": ["The measured birefringence is 0.0382, for yellow light, by interference fringes in a prism, on a nitrogen-doped crystal (Golightly, The Canadian Mineralogist, 1969).", "Measured on SiC (phase not stated): electronic permittivity 6.7 (approximate).", "Measured on SiC (α): electronic permittivity 6.7 (from n squared).", "Measured on SiC (phase not stated): electronic permittivity 6.7 (table mostly at 300 K).", "Measured on SiC (hexagonal, P63mc): refractive index 2.63 (300 K).", "Measured on SiC (phase not stated): refractive index 2.6 (at 1060 nm, 298 K).", "Measured on SiC (wurtzite, P63mc): refractive index 2.654."], "structure": {"cell": {"a": 3.079, "c": 52.864}, "sites": [["Si", "3a", 0, 0, 0], ["Si", "3a", 0, 0, 0.0953], ["Si", "3a", 0, 0, 0.2381], ["Si", "3a", 0, 0, 0.381], ["Si", "3a", 0, 0, 0.5238], ["Si", "3a", 0, 0, 0.6191], ["Si", "3a", 0, 0, 0.8095], ["C", "3a", 0, 0, 0.0357], ["C", "3a", 0, 0, 0.131], ["C", "3a", 0, 0, 0.2739], ["C", "3a", 0, 0, 0.4168], ["C", "3a", 0, 0, 0.5595], ["C", "3a", 0, 0, 0.6548], ["C", "3a", 0, 0, 0.8453]], "relaxed_in": "r²SCAN", "starting_structure": "a calculated one from the Materials Project"}, "ground_state": {"method": "r²SCAN", "program": "our DFT code", "energy_above_hull_meV_per_atom": 0, "magnetic_order": "none"}, "notes_on_the_results": {"notes": ["The field's k-mesh was a little too coarse. So HSE06's response is corrected by two thirds of the change that r²SCAN shows from that mesh to a converged one, since HSE06's electronic permittivity changed by about that share in our tests. Uncorrected, the mean electronic permittivity is 6.40.", "The remaining notes are on the crystal's structure and ground state.", "Another structure of this formula is level with the crystal within the error of its estimate. The estimate rests on a stored DFT result in VASP's r²SCAN, shifted by a fit to the scale of our DFT code's r²SCAN. Only the shift depends on a structure that a learned potential relaxed."]}, "run_times": {"this_property": ["Our DFT code, HSE06 single point (14 atoms, 25 k-points): 9 s on 16 vCPUs (AMD EPYC).", "Our DFT code, HSE06 DFPT permittivity and Born charges with their ground state, 2 runs (14 atoms): 2.5 min (25 k-points) and 8.0 min (64 k-points) on 16 vCPUs (AMD EPYC).", "Our DFT code, r²SCAN DFPT permittivity and Born charges with their ground state (14 atoms, 64 k-points): 20 s on 16 vCPUs (AMD EPYC).", "Our DFT code, r²SCAN DFPT permittivity and Born charges with their ground state (14 atoms, 64 k-points, further k-points of its own for the field's response): 12 s on 16 vCPUs (AMD EPYC).", "Together these used 3.0 vCPU-hours."]}}